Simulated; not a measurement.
{"formula": "Mn2Ga4O9", "space_group": "C2/c", "property": "relaxed structure and formation energy", "method": {"name": "r²SCAN+U (U = 1.7 eV on Mn)", "program": "dft", "known_error": "On oxides and halides with a U in our tests, it missed measured formation enthalpies by 0.03 eV per atom and volumes by 1% on average. Its competing phases and elements may have used any of our builds. Put on one zero, their energies agreed within 0.13 meV per atom in nine of ten, but about one magnetic run in fifty ended in another state."}, "notes": ["A learned potential took the relaxation's first steps, and DFT finished it. No distortion of lower symmetry was looked for, except any that an order of spins or orbitals brings, so the crystal may be unstable against one.", "The hull is built from a list of measured and predicted phases of these elements, in the same method. Most of those were relaxed by a learned potential and then loosely by DFT, which in a few left the potential's cell as it was.", "The energies of the metals with a U, and of O₂, F₂ and Cl₂, each have a shift that is fitted to measured formation enthalpies.", "A label such as Ga1 counts that element's sites, in the structure's order.", "The formation energy is relative to Mn's fitted energy, α-Ga and O₂'s fitted energy.", "Our list of phases has no other structure of this formula, so none was compared.", "Its gap is called direct or indirect in the zone of the magnetic cell, which is twice as large as the crystal's primitive cell and folds its bands.", "In our tests on oxides, the gap in r²SCAN with a U missed measured ones by 0.5 eV on average, and was about as often too wide as too narrow.", "r²SCAN+U can choose the wrong magnetic order, or give one to a crystal that really has none."], "caution": "Some of these results are doubtful; see the notes after them.", "structure": {"cell": {"a": 8.853, "b": 4.926, "c": 13.604, "beta": 93.43}, "sites": [["Mn", "8f", 0.005, 0.0095, 0.1467], ["Ga", "8f", 0.1665, 0.4964, 0.5215], ["Ga", "8f", 0.1688, 0.4904, 0.8133], ["O", "4e", 0, 0.7082, 0.25], ["O", "8f", 0.0101, 0.3538, 0.4186], ["O", "8f", 0.1555, 0.1723, 0.2406], ["O", "8f", 0.1613, 0.188, 0.9177], ["O", "8f", 0.1948, 0.1528, 0.5835]], "relaxed_in": "r²SCAN+U (U = 1.7 eV on Mn)", "before_relaxation": {"source": "a calculated one from the Alexandria database", "space_group": "P-1", "cell": {"a": 5.072, "b": 5.104, "c": 13.78, "alpha": 87.03, "beta": 88.15, "gamma": 60.27}, "sites": [["Mn", "2i", 0.0019, 0.0071, 0.3541], ["Mn", "2i", 0.0017, 0.9955, 0.1463], ["Ga", "2i", 0.3272, 0.3351, 0.978], ["Ga", "2i", 0.3304, 0.3393, 0.187], ["Ga", "2i", 0.3368, 0.3292, 0.4778], ["Ga", "2i", 0.3379, 0.3274, 0.6868], ["O", "2i", 0.0042, 0.3123, 0.26], ["O", "2i", 0.0235, 0.3252, 0.5804], ["O", "2i", 0.0385, 0.6102, 0.0836], ["O", "2i", 0.3059, 0.6977, 0.2468], ["O", "2i", 0.3072, 0, 0.756], ["O", "2i", 0.3347, 0.0207, 0.0805], ["O", "2i", 0.3395, 0.6254, 0.5837], ["O", "2i", 0.3597, 0.67, 0.9167], ["O", "2i", 0.3821, 0.9685, 0.4169]]}}, "values": {"formation_energy_eV_per_atom": -2.071, "energy_above_hull_meV_per_atom": 52, "band_gap_eV": 1.33, "gap_is_direct": false, "least_direct_gap_eV": 1.36, "density_g_per_cm3": 5.98, "volume_Å3_per_atom": 9.87, "magnetic_order": "antiferromagnetic", "kind_of_order_is_decided_in_this_method": true, "net_moment_μB_per_formula_unit": 0.0, "dimensions_of_bonding": 3, "is_polar": false, "nearest_neighbours_Å": {"Ga–O": 1.9, "Mn–O": 1.92}, "neighbours": {"Mn": "6 O at 1.92 to 2.30 Å [MnO₆ octahedron, uneven bonds, angles 76 to 103°]", "Ga1 and Ga2": "6 O at 1.90 to 2.20 Å [GaO₆ octahedron, uneven bonds, angles 76 to 106°]", "O1": "2 Ga at 1.94 Å and 2 Mn at 2.05 Å", "O2 and O4": "1 Mn at 1.92 to 1.93 Å and 3 Ga at 1.94 to 2.20 Å", "O3": "2 Ga at 1.93 Å and 2 Mn at 1.96 and 2.30 Å", "O5": "3 Ga (1 at 1.90, 1 at 1.97 and 1 at 2.07 Å) and 1 Mn at 2.09 Å"}, "shortest_distances_of_other_pairs_Å": {"Mn–Mn": 2.82, "Ga–Ga": 2.83, "Mn–Ga": 2.91}, "lowest_mixture_of_other_formulas": [{"formula": "Ga2O3", "space_group": "C2/m", "share_of_atoms": 0.667, "formation_energy_eV_per_atom": -2.176, "structure_is_from": "the Materials Project"}, {"formula": "Mn2O3", "space_group": "Pbca", "share_of_atoms": 0.333, "formation_energy_eV_per_atom": -2.018, "structure_is_from": "the Materials Project"}], "energy_above_that_mixture_meV_per_atom": 52}, "notes_on_the_results": {"notes": ["The crystal's relaxation began in space group P-1 with 30 atoms in the primitive cell, and ended within 0.03 Å of the higher symmetry of space group C2/c.", "Through its 6 O, Mn shares a face with 1 Mn, edges with 3 Ga, and corners with 9 Ga. Through its 6 O, Ga1 shares a face with 1 Ga, edges with 3 Ga, and corners with 6 Mn and 3 Ga (Ga–O–Ga 126 to 138°). Through its 6 O, Ga2 shares a face with 1 Ga, edges with 3 Mn, and corners with 3 Mn and 6 Ga (Ga–O–Ga 120 to 138°).", "Occupations of the d shells' natural orbitals, out of 1 for each spin, with U = 1.7 eV on Mn: Mn, majority 1.00 × 3, 0.99, 0.46 and minority 0.24, 0.15, 0.08, 0.06 × 2.", "The electrons with a U may settle in several states, and this is the lowest that a search found in this cell."]}, "run_times": {"relaxation_and_ground_state": ["The learned potential PET-OMat, first guess at the structure, which DFT may not use (30 atoms): 11 s on 4 vCPUs (AMD EPYC).", "r²SCAN+U single point, 25 runs (spin-polarised): from 12 s (30 atoms, 40 k-points, light settings) to 1.9 min (60 atoms, 80 k-points) on 16 vCPUs (AMD EPYC), summing to 12 min.", "r²SCAN+U search for the lowest filling of the orbitals (30 atoms, 9 k-points, spin-polarised, light settings): 37 s on 4 vCPUs (AMD EPYC).", "r²SCAN+U search for the lowest filling of the orbitals (60 atoms, 6 k-points, spin-polarised, light settings): 29 s on 16 vCPUs (AMD EPYC).", "r²SCAN+U relaxation, 7 runs (spin-polarised): from 35 s (30 atoms, 40 k-points, 5 steps) to 67 s (30 atoms, 40 k-points, 12 steps) on 16 vCPUs (AMD EPYC), summing to 6.3 min.", "r²SCAN+U single point with band energies, 2 runs (60 atoms, 80 k-points, spin-polarised): 1.9 min (bands at 37 k-points) and 2.5 min (bands at 72 k-points) on 16 vCPUs (AMD EPYC).", "Together these used 6.1 vCPU-hours."]}}